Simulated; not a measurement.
{"formula": "RbNaAgAs", "space_group": "P2_1/m", "property": "effective masses", "method": {"name": "r²SCAN+rVV10 without spin–orbit coupling or phonons, as the bare bands' conductivity masses, averaged over each edge's carriers at 300 K", "program": "The DFT code and BoltzTraP2 26.3.1", "known_error": "In our tests against HSE06 with spin–orbit coupling, r²SCAN's mean masses were 8% off for the electrons of 12 semiconductors and 13% off for the holes of nine, which were mostly too light."}, "notes": ["A carrier's mass is the harmonic mean over directions.", "The distance to the next band is the least at one k-point, among the states within 0.1 eV of the edge.", "Coordinates of k are in the reciprocal axes of the conventional cell."], "caution": "The crystal's structure or ground state is in some doubt; see the notes after the results.", "structure": {"cell": {"a": 5.873, "b": 5.689, "c": 6.765, "beta": 104.33}, "sites": [["Rb", "2e", 0.4402, 0.25, 0.8142], ["Na", "2e", 0.8167, 0.25, 0.5065], ["Ag", "2a", 0, 0, 0], ["As", "2e", 0.2224, 0.25, 0.2966]], "relaxed_in": "r²SCAN+rVV10", "starting_structure": "a calculated one from the Open Quantum Materials Database"}, "values": {"electron_mass_mₑ": 0.31, "electron_masses_by_direction_mₑ": {"along b": 0.14, "at 17° from a": 0.66, "at 17° from the normal to the ab plane": 0.92}, "electron_density_of_states_mass_mₑ": 0.44, "effective_density_of_conduction_states_at_300_K_per_cm3": 7.4e+18, "conduction_bottom_at": "Γ", "distance_to_the_next_conduction_band_eV": 0.3, "hole_mass_mₑ": 1.2, "hole_masses_by_direction_mₑ": {"along b": 0.7, "at 7° from the normal to the ab plane": 1.7, "at 7° from a": 1.7}, "hole_density_of_states_mass_mₑ": 1.3, "effective_density_of_valence_states_at_300_K_per_cm3": 3.8e+19, "valence_top_at": "zone-boundary point k = (0, 0, 0.5)", "distance_to_the_next_valence_band_eV": 0.0}, "ground_state": {"method": "r²SCAN+rVV10", "program": "dft", "energy_above_hull_meV_per_atom": 26, "magnetic_order": "none"}, "notes_on_the_results": {"notes": ["The remaining notes are on the crystal's structure and ground state.", "At its size, the gap in r²SCAN+rVV10 is typically 20 to 40% too narrow, by our tests, and can be under half the real one."]}, "run_times": {"this_property": ["r²SCAN+rVV10 single point with band energies, 5 runs (8 atoms, 40 k-points): from 6 s (bands at 77 k-points) to 12 s (bands at 283 k-points) on 16 vCPUs (Intel Xeon), summing to 43 s.", "r²SCAN+rVV10 single point with band energies (8 atoms, 40 k-points, bands at 28 k-points): 14 s on 4 vCPUs (Intel Xeon).", "BoltzTraP2, band interpolation and Boltzmann transport (8 atoms, 4 bands, 606 irreducible k-points): 18 s on 4 vCPUs (AMD EPYC).", "Together these used 14 vCPU-minutes."]}}